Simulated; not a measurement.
{"material": "amorphous SiO₂/largely crystalline HfO₂ with an oxide layer of 75% La and 25% Zr", "family": "dipole layers between amorphous silica and largely crystalline hafnia", "design": {"dopant": "La", "codopant": "Zr", "share": 25}, "added_cations_1e14_per_cm2": {"La": 5.44, "Zr": 1.81}, "method": "Learned potentials made this structure. NEP89 quenched the two films, and PET-MAD relaxed them, and then, with every mass set to 25 u, melted the middle of the stack at 5000 K, held it at 3200 K for 4.5 ps, cooled it to 1400 K in 9 ps and then to 100 K, and relaxed it. r²SCAN at 500 eV (PAW, Γ point, dipole correction) then relaxed it for up to 12 steps, towards 0.12 eV/Å. Atoms tagged 0 stayed where the potentials put them, and those tagged 2 moved as one body. The undoped stacks' and crystalline oxides' values were calculated beforehand in the DFT code, with the same PAW files. A threshold shift is the vacuum step of a blank, which is the same stack with a layer of HfO₂, less this stack's.", "check_against_measurements": "This method missed its check: for six elements, differences between mean shifts were 0.32 V off, where 0.25 was allowed and predicting no change gives 0.44. That supports a large change's direction, and not its size. The other quantities are unchecked. No measured shift was compared for Zr.", "limits": "There is no silicon channel, gate metal or fixed charge, and the layer was put at the interface by hand. The potentials have no explicit long-range electrostatics. PET-MAD's energies favour large dipoles more than r²SCAN's do, so it probably exaggerates differences between layers. The slab's free faces can set its gap. The melt's height is fixed by an assumed volume for each oxide, which the added thickness mostly repeats.", "note": "This is one small glass. Its step scatters from glass to glass by 0.6 to 1.2 V, depending on the layer, so only the mean of many is a prediction. A state's shares are as the DFT code divides it among the atoms, and another division would give other shares.", "zero_of_the_shifts": "The blank only adds HfO₂ to HfO₂, which should shift nothing, yet its vacuum step lies 0.26 ± 0.05 V from that of the stack with no layer, for an unknown cause. So the zero of these shifts is unsure by about that much, and those from the blank were mostly more negative than the measured ones.", "threshold_shift_of_all_cells_V": {"mean": -0.582, "standard_error": 0.071, "cells": 128, "mean_from_the_stack_with_no_layer": -0.317}, "r2SCAN": {"vacuum_step_hafnia_less_silica_eV": -0.111, "slab_gap_eV": 4.232, "highest_filled_state_shares": {"O": 0.95, "Si": 0.0, "Hf": 0.04, "La": 0.0, "Zr": 0.0}, "lowest_empty_state_shares": {"O": 0.37, "Si": 0.0, "Hf": 0.32, "La": 0.3, "Zr": 0.01}, "threshold_shift_V": -0.896, "largest_force_left_eV_per_angstrom": 0.109, "dopants": {"La": {"effective_coordination_number": 5.51, "oxygen_bond_angstrom": 2.435, "share_of_its_oxygens_on_Si": 0.21, "share_of_its_oxygens_on_Hf": 0.76}, "Zr": {"effective_coordination_number": 4.95, "oxygen_bond_angstrom": 2.057, "share_of_its_oxygens_on_Si": 0.2, "share_of_its_oxygens_on_Hf": 0.5}}, "Si_O_Si_bridges": 44, "oxygens_on_one_Si": 8, "O_O_bonds": 0}, "structure_from_the_learned_potentials": {"cell_angstrom": [10.5, 10.5, 29.0], "elements": "O Si O Si O O O O O O Si O Si O O O O Si O Si O O O Si O O Si O O O O Si Si Si O O Si O Si O O O O O O O Si Si Si O Si O Si Si O Si O O O O Si O Si Si O O O O O O Si O O Hf O O Hf Hf Hf Hf O Hf O O Hf O Hf Hf Hf Hf O Hf O O O Hf O O Hf Hf O O O O O O O O O O O Hf Hf O O O O O Hf O Hf Hf O Hf Hf O O O Hf O O O O O O O Hf O O O O O O O O O La O O O O O La La O Zr O O O La O Zr La O La", "tags": "011100111010010010100100011001100000111000110001110100000111101111111011211212222112122221111221122112222122121211212221211211122221121111121211111111111111111111111", "positions_angstrom": [[3.092, 1.121, 7.433], [10.303, 8.314, 11.238], [5.451, 6.14, 9.46], [5.296, 9.362, 12.0], [2.183, 6.984, 5.642], [3.866, 6.94, 7.683], [1.554, 2.364, 9.188], [10.424, 7.063, 10.291], [1.524, 0.82, 12.252], [9.058, 6.115, 8.351], [2.198, 10.262, 11.263], [5.565, 9.463, 7.275], [1.804, 0.98, 8.399], [7.647, 6.81, 11.222], [3.583, 2.873, 5.619], [0.832, 9.074, 6.281], [8.009, 1.05, 9.73], [8.568, 6.41, 6.841], [2.089, 10.429, 9.618], [7.041, 9.083, 7.836], [3.903, 4.361, 7.916], [7.699, 6.792, 13.938], [1.005, 6.893, 7.954], [4.42, 4.039, 6.402], [9.868, 6.897, 5.952], [5.288, 7.832, 11.501], [5.826, 3.604, 11.359], [9.535, 0.22, 5.272], [8.294, 2.97, 7.902], [9.61, 2.957, 10.29], [6.271, 2.673, 12.563], [8.001, 0.454, 5.805], [0.483, 0.132, 6.007], [3.167, 1.306, 5.828], [6.786, 10.088, 5.067], [8.024, 4.979, 6.218], [2.862, 4.816, 14.586], [4.16, 5.014, 15.642], [3.047, 4.335, 11.394], [7.524, 7.674, 7.083], [7.779, 2.079, 5.627], [0.487, 0.898, 7.454], [7.208, 8.98, 9.411], [0.594, 4.721, 9.131], [7.997, 10.326, 7.334], [5.934, 3.531, 6.609], [3.774, 6.914, 6.038], [8.192, 2.637, 9.502], [0.654, 3.39, 9.993], [1.265, 8.906, 11.546], [7.532, 3.424, 6.55], [1.965, 3.48, 15.053], [3.947, 5.738, 8.789], [5.308, 9.598, 5.678], [4.627, 8.132, 5.327], [0.841, 7.464, 6.43], [4.285, 0.281, 5.26], [6.902, 3.397, 10.131], [6.586, 10.275, 11.448], [9.282, 9.571, 10.894], [7.82, 10.117, 10.392], [4.343, 5.45, 5.574], [0.018, 6.182, 8.971], [6.061, 6.506, 10.938], [4.256, 3.32, 10.943], [9.234, 5.087, 12.548], [1.489, 3.737, 11.369], [3.066, 5.503, 10.183], [5.812, 5.166, 11.82], [1.712, 0.873, 5.196], [8.53, 6.515, 12.6], [3.26, 4.643, 12.975], [3.58, 3.146, 21.926], [4.699, 6.658, 16.921], [0.681, 0.818, 18.249], [8.781, 8.392, 23.88], [1.436, 2.138, 16.73], [10.078, 3.141, 23.509], [2.166, 8.394, 22.408], [4.83, 3.142, 23.51], [6.301, 10.142, 22.118], [9.858, 10.044, 17.224], [3.393, 8.059, 16.486], [8.83, 6.641, 21.923], [8.171, 6.823, 19.186], [8.781, 1.394, 23.88], [10.078, 6.641, 23.508], [10.079, 10.14, 23.509], [7.415, 1.392, 22.405], [3.341, 3.176, 19.718], [2.009, 8.316, 20.244], [6.599, 3.258, 19.575], [8.534, 3.35, 18.937], [8.83, 10.14, 21.923], [3.532, 8.394, 23.884], [5.227, 6.418, 20.165], [3.689, 6.709, 18.858], [3.531, 4.898, 23.885], [2.165, 4.895, 22.409], [1.643, 6.563, 19.362], [5.313, 9.887, 18.574], [0.722, 4.892, 23.931], [3.531, 1.395, 23.883], [8.781, 4.893, 23.881], [1.053, 6.644, 22.12], [4.899, 4.514, 20.06], [8.832, 3.142, 21.922], [5.974, 8.391, 23.929], [6.592, 3.548, 17.543], [6.303, 3.141, 22.12], [8.354, 0.779, 17.942], [4.829, 10.141, 23.51], [10.125, 5.293, 17.117], [8.256, 6.103, 17.283], [5.974, 1.391, 23.931], [0.856, 8.744, 17.544], [1.052, 3.142, 22.121], [1.052, 10.144, 22.12], [7.416, 4.892, 22.405], [7.295, 1.382, 20.284], [2.165, 1.393, 22.409], [8.042, 7.496, 15.733], [10.093, 6.142, 19.111], [7.415, 8.392, 22.406], [7.067, 10.066, 19.241], [2.066, 4.818, 20.271], [6.069, 7.683, 15.992], [3.58, 10.143, 21.925], [4.829, 6.641, 23.509], [6.302, 6.641, 22.118], [3.581, 6.644, 21.925], [7.246, 5.231, 20.284], [7.052, 8.238, 20.314], [0.723, 8.392, 23.933], [1.516, 6.038, 17.386], [2.216, 1.576, 20.273], [1.422, 7.591, 15.901], [2.8, 3.259, 17.819], [8.476, 8.727, 18.252], [0.723, 1.391, 23.933], [7.118, 1.861, 15.557], [5.974, 4.89, 23.931], [4.932, 2.154, 19.067], [8.938, 9.292, 15.516], [2.994, 0.797, 16.705], [9.668, 7.764, 12.628], [4.782, 2.611, 16.488], [10.068, 6.768, 15.68], [5.674, 9.633, 13.55], [0.112, 3.352, 17.706], [8.71, 1.391, 13.28], [6.133, 6.662, 18.441], [10.294, 10.245, 13.684], [10.212, 2.276, 19.884], [3.788, 9.945, 11.676], [6.653, 1.169, 13.751], [4.776, 1.391, 14.567], [2.034, 6.174, 14.605], [9.276, 3.993, 15.641], [3.759, 9.881, 14.969], [10.391, 1.142, 15.748], [8.365, 2.664, 16.926], [2.887, 10.075, 18.928], [1.569, 9.192, 14.702], [10.083, 3.348, 13.56]]}, "structure_after_r2SCAN": {"cell_angstrom": [10.5, 10.5, 29.0], "elements": "O Si O Si O O O O O O Si O Si O O O O Si O Si O O O Si O O Si O O O O Si Si Si O O Si O Si O O O O O O O Si Si Si O Si O Si Si O Si O O O O Si O Si Si O O O O O O Si O O Hf O O Hf Hf Hf Hf O Hf O O Hf O Hf Hf Hf Hf O Hf O O O Hf O O Hf Hf O O O O O O O O O O O Hf Hf O O O O O Hf O Hf Hf O Hf Hf O O O Hf O O O O O O O Hf O O O O O O O O O La O O O O O La La O Zr O O O La O Zr La O La", "tags": "011100111010010010100100011001100000111000110001110100000111101111111011211212222112122221111221122112222122121211212221211211122221121111121211111111111111111111111", "positions_angstrom": [[3.092, 1.121, 7.433], [10.313, 8.274, 11.194], [5.428, 6.128, 9.455], [5.268, 9.287, 12.045], [2.183, 6.984, 5.642], [3.866, 6.94, 7.683], [1.547, 2.35, 9.192], [10.436, 6.983, 10.298], [1.632, 0.647, 12.361], [9.058, 6.115, 8.351], [2.212, 10.175, 11.228], [5.565, 9.463, 7.275], [1.804, 0.98, 8.399], [7.624, 6.813, 11.064], [3.583, 2.873, 5.619], [0.832, 9.074, 6.281], [7.903, 1.038, 9.771], [8.568, 6.41, 6.841], [2.056, 10.416, 9.6], [7.041, 9.083, 7.836], [3.903, 4.361, 7.916], [7.525, 6.835, 13.718], [1.005, 6.893, 7.954], [4.42, 4.039, 6.402], [9.868, 6.897, 5.952], [5.261, 7.753, 11.575], [5.753, 3.589, 11.284], [9.535, 0.22, 5.272], [8.294, 2.97, 7.902], [9.576, 2.903, 10.257], [6.129, 2.58, 12.428], [8.001, 0.454, 5.805], [0.483, 0.132, 6.007], [3.167, 1.306, 5.828], [6.786, 10.088, 5.067], [8.024, 4.979, 6.218], [2.58, 4.892, 14.428], [3.802, 5.158, 15.519], [2.972, 4.377, 11.332], [7.524, 7.674, 7.083], [7.779, 2.079, 5.627], [0.487, 0.898, 7.454], [7.155, 8.988, 9.406], [0.554, 4.664, 9.045], [7.997, 10.326, 7.334], [5.934, 3.531, 6.609], [3.774, 6.914, 6.038], [8.14, 2.618, 9.497], [0.609, 3.369, 9.966], [1.292, 8.818, 11.459], [7.532, 3.424, 6.55], [1.706, 3.522, 14.839], [3.947, 5.738, 8.789], [5.308, 9.598, 5.678], [4.627, 8.132, 5.327], [0.841, 7.464, 6.43], [4.285, 0.281, 5.26], [6.848, 3.412, 10.059], [6.662, 10.106, 11.575], [9.314, 9.556, 10.793], [7.8, 10.082, 10.407], [4.343, 5.45, 5.574], [0.022, 6.146, 8.956], [6.039, 6.474, 10.933], [4.18, 3.382, 10.839], [9.164, 5.118, 12.403], [1.432, 3.747, 11.325], [2.997, 5.553, 10.13], [5.823, 5.129, 11.804], [1.712, 0.873, 5.196], [8.462, 6.536, 12.468], [3.189, 4.738, 12.886], [3.097, 3.716, 21.674], [4.378, 6.884, 16.651], [0.515, 0.908, 18.064], [8.298, 8.963, 23.629], [1.128, 2.276, 16.604], [9.594, 3.712, 23.257], [1.683, 8.964, 22.156], [4.346, 3.712, 23.258], [5.818, 10.712, 21.866], [9.684, 10.163, 17.07], [3.1, 8.133, 15.879], [8.347, 7.211, 21.671], [7.794, 7.259, 19.056], [8.297, 1.965, 23.628], [9.594, 7.211, 23.256], [9.596, 10.711, 23.258], [6.931, 1.962, 22.153], [2.849, 3.768, 19.484], [1.64, 8.945, 20.037], [6.173, 3.774, 19.351], [8.195, 3.883, 18.671], [8.346, 10.711, 21.671], [3.048, 8.965, 23.632], [4.747, 6.987, 19.879], [3.276, 7.386, 18.555], [3.048, 5.469, 23.633], [1.682, 5.465, 22.157], [1.201, 7.24, 19.048], [5.194, 10.556, 18.218], [0.239, 5.462, 23.679], [3.048, 1.965, 23.631], [8.298, 5.464, 23.629], [0.569, 7.214, 21.868], [4.455, 5.083, 19.618], [8.348, 3.712, 21.67], [5.491, 8.961, 23.677], [6.189, 3.8, 17.34], [5.82, 3.712, 21.868], [8.349, 1.119, 17.915], [4.346, 10.711, 23.258], [9.724, 5.459, 17.183], [7.89, 6.416, 17.217], [5.49, 1.962, 23.679], [0.507, 8.672, 17.467], [0.569, 3.712, 21.869], [0.569, 10.714, 21.869], [6.932, 5.462, 22.153], [6.971, 1.926, 20.023], [1.681, 1.964, 22.157], [7.777, 7.584, 15.518], [9.715, 6.549, 19.007], [6.931, 8.963, 22.154], [6.858, 10.544, 19.067], [1.704, 5.455, 20.014], [5.812, 7.658, 15.669], [3.097, 10.714, 21.673], [4.345, 7.212, 23.257], [5.818, 7.212, 21.866], [3.098, 7.215, 21.673], [6.804, 5.7, 20.073], [6.572, 8.748, 20.083], [0.24, 8.963, 23.681], [1.15, 6.145, 17.254], [1.704, 2.154, 20.05], [1.099, 7.561, 15.693], [2.47, 3.482, 17.567], [8.265, 9.123, 18.216], [0.24, 1.962, 23.681], [6.784, 1.826, 15.598], [5.49, 5.461, 23.679], [4.464, 2.601, 19.11], [8.589, 9.43, 15.402], [2.718, 0.96, 16.498], [9.599, 7.78, 12.56], [4.45, 2.689, 16.38], [9.72, 6.784, 15.579], [5.419, 9.69, 13.596], [-0.225, 3.461, 17.571], [8.458, 1.515, 13.269], [5.748, 7.173, 18.226], [9.904, 10.315, 13.532], [9.683, 2.441, 19.681], [3.808, 9.868, 11.545], [6.387, 1.174, 13.771], [4.49, 1.567, 14.353], [1.589, 6.142, 14.339], [8.876, 4.191, 15.568], [3.159, 10.21, 14.546], [10.146, 1.309, 15.547], [8.004, 2.894, 16.805], [2.807, 10.709, 18.972], [0.967, 9.327, 14.765], [9.866, 3.444, 13.616]]}, "run_times": ["melt and quench of 2 cells with the learned potential PET-MAD, 64 runs (165 atoms): 2,070 to 5,464 s each on 4 vCPUs (AMD EPYC, Intel Xeon).", "r²SCAN relaxation, 128 runs (165 atoms): 116 to 907 s each on 16 vCPUs (AMD EPYC, Intel Xeon).", "HSE06 single point, 4 runs (165 atoms): 551 to 879 s each on 16 vCPUs (AMD EPYC, Intel Xeon)."]}